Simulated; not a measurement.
{"formula": "C13H9ClF5N", "space_group": "Pc", "property": "orbital make-up of the electronic states", "method": {"name": "r²SCAN+rVV10, with Löwdin's projections of the states", "program": "our DFT code", "known_error": "In our tests on 61 crystals, our DFT code and VASP agreed within 0.05 eV on a centre and 1 point on a share nine times in ten, but another choice of orbitals often changes a share by 10 to 60% of itself, and typically moves a centre by 0.1 eV, or by 0.3 for an early metal's d and 0.7 for a metal's p."}, "notes": ["Our DFT code projects the states on free atoms' orbitals, made orthogonal by Löwdin's method, and our own script averages over energy, so counts and shares are approximate.", "A shell's centre is the mean energy of the middle 80% of its filled states, over all its element's atoms, and its marks are the means around their 10% and 90% points. Its count includes its share of the bonds, so a formally empty shell has one too.", "What a shell has below the lowest energy that is counted, as in the 2s bands of N, O and F, is left out, so its count can be short.", "Energies are from the valence-band top, and states are counted down to −12 eV. A shell may have gaps between its marks, so its centre is a mean and needn't be a level. Weight in a distant band can pull a mark far out, and the centre too.", "The shares of the highest filled and the lowest empty state are means over any states that are degenerate with them. Those within 0.3 eV can differ, since a flatter band nearby can outweigh that state.", "The remaining notes are on the crystal's structure and ground state.", "In a crystal of molecules, the gap in r²SCAN+rVV10 was typically 35 to 45% narrower than by G₀W₀ in our tests."], "caution": "Some of these results are doubtful; see the notes after them.", "values": {"filled_shells": {"C 2p": {"electrons_per_atom": 2.6, "centre_eV": -4.73, "lower_mark_eV": -9.5, "upper_mark_eV": -0.4}, "H 1s": {"electrons_per_atom": 0.6, "centre_eV": -5.28, "lower_mark_eV": -9.1, "upper_mark_eV": -2.6}, "N 2p": {"electrons_per_atom": 3.6, "centre_eV": -7.09, "lower_mark_eV": -9.9, "upper_mark_eV": -2.8}, "Cl 3p": {"electrons_per_atom": 5.7, "centre_eV": -0.26, "lower_mark_eV": -0.9, "upper_mark_eV": 0.0}, "F 2p": {"electrons_per_atom": 5.2, "centre_eV": -6.04, "lower_mark_eV": -9.2, "upper_mark_eV": -3.2}}, "shares_within_0.3_eV_of_the_valence_band_top_percent": {"Cl 3p": 56, "C 2p": 33, "F 2p": 7, "N 2p": 2, "the rest": 1}, "shares_within_0.3_eV_of_the_conduction_band_bottom_percent": {"C 2p": 79, "F 2p": 6, "H 1s": 2, "N 2p": 1, "the rest": 11}, "shares_of_the_highest_filled_state_percent": {"Cl 3p": 61, "C 2p": 28, "F 2p": 10, "the rest": 1}, "shares_of_the_lowest_empty_state_percent": {"C 2p": 33, "F 2p": 13, "H 1s": 8, "N 2p": 1, "the rest": 45}}, "structure": {"cell": {"a": 11.468, "b": 7.446, "c": 7.578, "beta": 101.92}, "sites": [["C", "2a", 0, 0.1225, 0], ["C", "2a", -0.0108, 0.3296, 0.2411], ["C", "2a", 0.0535, 0.2078, 0.1596], ["C", "2a", 0.2415, 0.2666, 0.7667], ["C", "2a", 0.2904, 0.3682, 0.917], ["C", "2a", 0.3139, 0.151, 0.6944], ["C", "2a", 0.4105, 0.3525, 0.9946], ["C", "2a", 0.4332, 0.1368, 0.775], ["C", "2a", 0.485, 0.2368, 0.9255], ["C", "2a", 0.613, 0.2092, 0.0128], ["C", "2a", 0.8198, 0.2821, 1.0023], ["C", "2a", 0.882, 0.1591, 0.9196], ["C", "2a", 0.8715, 0.367, 0.1622], ["H", "2a", 0.0495, 0.0267, 0.9371], ["H", "2a", 0.0298, 0.3957, 0.3658], ["H", "2a", 0.1458, 0.1792, 0.2209], ["H", "2a", 0.6298, 0.2474, 0.1548], ["H", "2a", 0.6379, 0.0688, 1.0019], ["H", "2a", 0.6773, 0.2975, 0.784], ["H", "2a", 0.6778, 0.4575, 0.9443], ["H", "2a", 0.8396, 0.0945, 0.7944], ["H", "2a", 0.8204, 0.4621, 0.2231], ["N", "2a", 0.6949, 0.32, 0.9243], ["Cl", "2a", 0.657, 0.2846, 0.5079], ["F", "2a", 0.1267, 0.2811, 0.6913], ["F", "2a", 0.2214, 0.4814, 0.986], ["F", "2a", 0.268, 0.0537, 0.5483], ["F", "2a", 0.4527, 0.4494, 0.1416], ["F", "2a", 0.4995, 0.0196, 0.7069]], "relaxed_in": "r²SCAN+rVV10", "starting_structure": "a measured one from the Crystallography Open Database"}, "ground_state": {"method": "r²SCAN+rVV10", "program": "our DFT code", "energy_above_hull_meV_per_atom": 315, "magnetic_order": "none"}, "notes_on_the_results": {"notes": ["The rest of the states lies in shells that aren't named, such as most elements' outer s, or in no orbital, as between the atoms. At the lowest empty state it is so large that the named shells are a poor description."]}, "run_times": {"this_property": ["Our DFT code, r²SCAN+rVV10 single point with density of states (58 atoms, 48 k-points, 320-point k-mesh for the density of states): 7.0 min on 16 vCPUs (Intel Xeon)."]}}